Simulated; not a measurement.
{"material": "amorphous SiO₂/largely crystalline HfO₂ with an oxide layer of 50% Nb and 50% Zr", "family": "dipole layers between amorphous silica and largely crystalline hafnia", "design": {"dopant": "Nb", "codopant": "Zr", "share": 50}, "added_cations_1e14_per_cm2": {"Nb": 3.63, "Zr": 3.63}, "method": "Learned potentials made this structure. NEP89 quenched the two films, and PET-MAD relaxed them, and then, with every mass set to 25 u, melted the middle of the stack at 5000 K, held it at 3200 K for 4.5 ps, cooled it to 1400 K in 9 ps and then to 100 K, and relaxed it. r²SCAN at 500 eV (PAW, Γ point, dipole correction) then relaxed it for up to 12 steps, towards 0.12 eV/Å. Atoms tagged 0 stayed where the potentials put them, and those tagged 2 moved as one body. The undoped stacks' and crystalline oxides' values were calculated beforehand in the DFT code, with the same PAW files. A threshold shift is the vacuum step of a blank, which is the same stack with a layer of HfO₂, less this stack's.", "check_against_measurements": "This method missed its check: for six elements, differences between mean shifts were 0.32 V off, where 0.25 was allowed and predicting no change gives 0.44. That supports a large change's direction, and not its size. The other quantities are unchecked. No measured shift was compared for Nb. No measured shift was compared for Zr.", "limits": "There is no silicon channel, gate metal or fixed charge, and the layer was put at the interface by hand. The potentials have no explicit long-range electrostatics. PET-MAD's energies favour large dipoles more than r²SCAN's do, so it probably exaggerates differences between layers. The slab's free faces can set its gap. The melt's height is fixed by an assumed volume for each oxide, which the added thickness mostly repeats.", "note": "This is one small glass. Its step scatters from glass to glass by 0.6 to 1.2 V, depending on the layer, so only the mean of many is a prediction. A state's shares are as the DFT code divides it among the atoms, and another division would give other shares.", "zero_of_the_shifts": "The blank only adds HfO₂ to HfO₂, which should shift nothing, yet its vacuum step lies 0.26 ± 0.05 V from that of the stack with no layer, for an unknown cause. So the zero of these shifts is unsure by about that much, and those from the blank were mostly more negative than the measured ones. This layer's mean shift is negative from the blank and positive from the stack with no layer, so the calculation doesn't show which way it moves a threshold.", "threshold_shift_of_all_cells_V": {"mean": -0.132, "standard_error": 0.067, "cells": 126, "mean_from_the_stack_with_no_layer": 0.133}, "r2SCAN": {"vacuum_step_hafnia_less_silica_eV": -1.446, "slab_gap_eV": 3.448, "highest_filled_state_shares": {"Si": 0.0, "O": 0.96, "Hf": 0.04, "Zr": 0.0, "Nb": 0.0}, "lowest_empty_state_shares": {"Si": 0.0, "O": 0.34, "Hf": 0.07, "Zr": 0.01, "Nb": 0.57}, "threshold_shift_V": 0.484, "largest_force_left_eV_per_angstrom": 0.106, "dopants": {"Nb": {"effective_coordination_number": 4.83, "oxygen_bond_angstrom": 1.946, "share_of_its_oxygens_on_Si": 0.2, "share_of_its_oxygens_on_Hf": 0.65}, "Zr": {"effective_coordination_number": 5.05, "oxygen_bond_angstrom": 2.058, "share_of_its_oxygens_on_Si": 0.5, "share_of_its_oxygens_on_Hf": 0.5}}, "Si_O_Si_bridges": 41, "oxygens_on_one_Si": 14, "O_O_bonds": 0}, "structure_from_the_learned_potentials": {"cell_angstrom": [10.5, 10.5, 29.0], "elements": "Si O Si O O Si Si O Si O O O O Si O Si O O O O Si O Si O O Si Si Si O O O O Si O O Si O O O Si O O O Si O Si O O O O O O O Si Si O O O O O O O Si Si Si O Si O O Si O O Hf Hf Hf Hf Hf O O O Hf Hf O Hf Hf O O O O O O Hf O O O O O O Hf Hf O Hf O O O O O O Hf O O O Hf O Hf O Hf Hf O O O O O Hf O Hf O O O O O Hf Hf O Hf Hf O O O O O O O O O O Zr O Nb O O O O O O Nb O Zr O O O Nb O Nb O Zr O O Zr O", "tags": "11110010100100000000010111100001010100101010001010110011000111111111001122212222211122112112121211111212111212122212112122121212122112212111212211111111111111111111111111", "positions_angstrom": [[7.89, 5.186, 8.506], [3.928, 1.689, 9.522], [1.243, 7.441, 14.132], [0.958, 7.826, 12.554], [0.617, 8.298, 5.505], [5.634, 7.336, 8.186], [6.637, 4.638, 11.034], [6.863, 6.361, 8.636], [0.146, 7.502, 11.182], [8.092, 10.269, 7.582], [0.619, 5.64, 5.641], [5.085, 8.078, 9.488], [3.835, 1.949, 5.015], [0.667, 4.243, 6.471], [4.625, 6.351, 7.36], [8.202, 0.136, 5.987], [4.425, 3.103, 7.257], [7.179, 9.641, 5.175], [0.771, 4.534, 8.07], [8.822, 2.155, 8.216], [4.677, 1.736, 8.095], [7.779, 4.403, 9.926], [8.435, 2.931, 6.849], [2.554, 8.688, 9.076], [3.487, 5.337, 16.62], [4.323, 6.071, 11.799], [3.144, 0.773, 10.612], [1.352, 7.004, 6.101], [7.817, 1.752, 5.864], [5.42, 7.312, 5.014], [9.778, 3.491, 6.149], [0.134, 8.789, 10.151], [3.579, 0.453, 5.658], [6.0, 3.211, 11.446], [2.006, 3.444, 6.038], [3.681, 8.407, 10.188], [9.753, 10.49, 5.507], [1.272, 7.04, 7.735], [5.075, 6.987, 12.888], [5.799, 8.831, 5.58], [3.802, 9.813, 10.986], [2.869, 7.014, 5.553], [6.228, 1.056, 16.501], [7.788, 0.97, 8.63], [6.238, 1.427, 8.419], [0.658, 9.84, 6.003], [9.29, 5.972, 8.304], [2.009, 0.063, 5.448], [0.651, 6.272, 10.211], [0.725, 9.852, 7.612], [7.837, 0.421, 10.162], [9.207, 6.973, 11.76], [3.978, 0.544, 7.236], [3.627, 3.347, 5.861], [10.482, 3.622, 13.959], [1.661, 0.445, 9.974], [5.976, 8.555, 7.173], [4.214, 4.76, 5.262], [7.401, 4.099, 7.372], [2.389, 6.326, 14.151], [9.625, 4.838, 13.367], [3.352, 1.642, 11.982], [8.625, 5.979, 12.898], [0.387, 5.995, 8.643], [7.338, 0.063, 11.676], [7.308, 5.258, 12.346], [1.206, 9.584, 9.162], [9.518, 9.967, 14.98], [4.566, 9.791, 5.097], [4.319, 6.324, 5.757], [8.352, 0.701, 12.741], [3.288, 7.09, 11.06], [6.882, 4.471, 22.454], [9.469, 2.717, 23.553], [4.219, 9.72, 23.546], [0.191, 2.917, 19.951], [9.471, 9.717, 23.551], [8.322, 0.971, 23.978], [5.472, 6.218, 21.97], [2.751, 6.22, 22.166], [1.635, 4.47, 22.457], [5.424, 6.231, 19.823], [1.474, 4.444, 20.318], [7.531, 1.027, 18.299], [9.468, 6.216, 23.552], [5.513, 4.473, 23.93], [7.238, 7.497, 16.731], [1.233, 2.978, 18.109], [0.262, 7.972, 23.919], [8.969, 10.188, 19.018], [6.718, 1.309, 20.189], [1.635, 7.971, 22.449], [3.764, 1.517, 19.443], [8.321, 4.47, 23.981], [8.692, 1.286, 16.588], [0.262, 4.466, 23.927], [1.057, 1.027, 20.191], [9.502, 7.983, 20.098], [9.008, 6.558, 16.242], [10.114, 2.708, 16.615], [4.03, 4.571, 19.387], [6.884, 7.965, 22.451], [6.366, 2.278, 14.219], [2.748, 2.722, 22.169], [9.128, 2.558, 18.632], [3.999, 2.836, 14.428], [6.43, 2.935, 18.133], [0.224, 2.712, 21.971], [2.528, 1.048, 17.941], [8.003, 6.216, 22.159], [6.765, 7.676, 20.17], [5.469, 2.728, 21.97], [6.885, 0.97, 22.451], [2.748, 9.721, 22.158], [0.309, 9.568, 19.835], [5.511, 0.972, 23.918], [5.311, 2.834, 16.063], [5.265, 2.685, 19.88], [8.322, 7.963, 23.978], [6.408, 5.609, 18.174], [7.998, 2.722, 22.164], [3.072, 7.974, 23.976], [1.284, 5.791, 18.163], [4.219, 2.722, 23.556], [8.953, 6.31, 18.382], [1.633, 0.97, 22.452], [8.907, 4.469, 16.703], [3.072, 0.969, 23.977], [0.921, 1.056, 16.344], [0.221, 9.721, 21.965], [5.512, 7.971, 23.922], [8.066, 8.284, 18.69], [8.019, 4.423, 18.66], [3.071, 4.474, 23.986], [4.22, 6.221, 23.555], [0.144, 6.287, 19.837], [5.471, 9.716, 21.963], [6.596, 9.682, 18.171], [3.558, 2.809, 17.128], [6.584, 4.476, 20.335], [0.228, 6.216, 21.972], [0.825, 3.98, 15.373], [0.262, 0.965, 23.925], [7.995, 9.718, 22.169], [5.053, 7.777, 15.457], [1.254, 3.44, 13.003], [7.926, 0.912, 14.679], [3.738, 10.442, 16.838], [5.032, 2.271, 12.712], [1.459, 7.902, 20.32], [5.375, 5.561, 10.652], [6.527, 9.806, 14.725], [7.096, 8.992, 12.032], [9.762, 8.345, 17.125], [10.467, 6.867, 14.942], [0.363, 9.668, 16.146], [5.886, 4.738, 15.807], [5.447, 9.592, 16.533], [9.51, 2.478, 14.549], [5.855, 0.723, 12.076], [8.011, 6.795, 14.2], [5.292, 6.337, 16.69], [3.79, 4.692, 12.478], [2.629, 4.509, 18.089], [1.311, 9.834, 18.096], [2.64, 4.359, 14.126], [4.583, 7.244, 18.234], [1.609, 8.8, 15.008], [6.464, 8.07, 13.674], [9.422, 4.563, 20.126]]}, "structure_after_r2SCAN": {"cell_angstrom": [10.5, 10.5, 29.0], "elements": "Si O Si O O Si Si O Si O O O O Si O Si O O O O Si O Si O O Si Si Si O O O O Si O O Si O O O Si O O O Si O Si O O O O O O O Si Si O O O O O O O Si Si Si O Si O O Si O O Hf Hf Hf Hf Hf O O O Hf Hf O Hf Hf O O O O O O Hf O O O O O O Hf Hf O Hf O O O O O O Hf O O O Hf O Hf O Hf Hf O O O O O Hf O Hf O O O O O Hf Hf O Hf Hf O O O O O O O O O O Zr O Nb O O O O O O Nb O Zr O O O Nb O Nb O Zr O O Zr O", "tags": "11110010100100000000010111100001010100101010001010110011000111111111001122212222211122112112121211111212111212122212112122121212122112212111212211111111111111111111111111", "positions_angstrom": [[7.912, 5.208, 8.477], [3.932, 1.72, 9.518], [1.36, 7.69, 13.98], [0.925, 7.977, 12.423], [0.617, 8.298, 5.505], [5.634, 7.336, 8.186], [6.738, 4.64, 11.025], [6.863, 6.361, 8.636], [0.09, 7.596, 11.083], [8.092, 10.269, 7.582], [0.619, 5.64, 5.641], [5.072, 8.098, 9.471], [3.835, 1.949, 5.015], [0.667, 4.243, 6.471], [4.625, 6.351, 7.36], [8.202, 0.136, 5.987], [4.425, 3.103, 7.257], [7.179, 9.641, 5.175], [0.771, 4.534, 8.07], [8.822, 2.155, 8.216], [4.677, 1.736, 8.095], [7.876, 4.444, 9.906], [8.435, 2.931, 6.849], [2.515, 8.664, 9.17], [3.507, 5.737, 16.49], [4.54, 6.182, 11.868], [3.158, 0.814, 10.612], [1.352, 7.004, 6.101], [7.817, 1.752, 5.864], [5.42, 7.312, 5.014], [9.778, 3.491, 6.149], [0.054, 8.87, 10.06], [3.579, 0.453, 5.658], [6.011, 3.233, 11.309], [2.006, 3.444, 6.038], [3.701, 8.432, 10.232], [9.753, 10.49, 5.507], [1.272, 7.04, 7.735], [5.367, 7.116, 12.879], [5.799, 8.831, 5.58], [3.832, 9.864, 10.989], [2.869, 7.014, 5.553], [6.285, 1.375, 16.453], [7.788, 0.97, 8.63], [6.238, 1.427, 8.419], [0.658, 9.84, 6.003], [9.298, 6.004, 8.243], [2.009, 0.063, 5.448], [0.64, 6.334, 10.183], [0.725, 9.852, 7.612], [7.831, 0.463, 10.153], [9.124, 7.096, 11.601], [3.978, 0.544, 7.236], [3.627, 3.347, 5.861], [10.711, 3.914, 13.82], [1.678, 0.477, 9.97], [5.976, 8.555, 7.173], [4.214, 4.76, 5.262], [7.401, 4.099, 7.372], [2.551, 6.615, 13.977], [9.918, 5.128, 13.15], [3.353, 1.719, 11.965], [8.695, 6.069, 12.771], [0.383, 6.002, 8.625], [7.353, 0.242, 11.684], [7.461, 5.13, 12.374], [1.204, 9.622, 9.159], [9.648, 10.329, 14.841], [4.566, 9.791, 5.097], [4.319, 6.324, 5.757], [8.416, 1.0, 12.623], [3.415, 7.138, 11.176], [7.018, 4.872, 22.263], [9.605, 3.119, 23.362], [4.354, 10.121, 23.354], [0.291, 3.298, 19.771], [9.607, 10.119, 23.359], [8.458, 1.372, 23.787], [5.608, 6.62, 21.778], [2.887, 6.621, 21.974], [1.771, 4.872, 22.265], [5.555, 6.628, 19.641], [1.623, 4.82, 20.104], [7.632, 1.376, 18.151], [9.604, 6.618, 23.361], [5.649, 4.875, 23.738], [7.326, 7.832, 16.45], [1.312, 3.348, 17.952], [0.398, 8.374, 23.728], [9.106, 10.563, 18.808], [6.836, 1.706, 20.019], [1.771, 8.372, 22.258], [3.89, 1.936, 19.256], [8.457, 4.872, 23.789], [8.752, 1.677, 16.423], [0.398, 4.867, 23.735], [1.199, 1.413, 19.982], [9.614, 8.374, 19.911], [9.132, 6.857, 16.079], [10.213, 3.038, 16.458], [4.164, 4.955, 19.226], [7.02, 8.367, 22.259], [6.442, 2.597, 14.135], [2.884, 3.124, 21.978], [9.221, 2.916, 18.492], [4.037, 2.931, 14.385], [6.539, 3.323, 17.964], [0.36, 3.114, 21.779], [2.609, 1.418, 17.794], [8.139, 6.618, 21.968], [6.904, 8.042, 19.976], [5.605, 3.13, 21.778], [7.021, 1.372, 22.26], [2.884, 10.122, 21.966], [0.424, 9.957, 19.649], [5.647, 1.373, 23.726], [5.408, 3.123, 15.935], [5.384, 3.095, 19.703], [8.458, 8.365, 23.787], [6.515, 5.991, 17.971], [8.133, 3.124, 21.973], [3.208, 8.376, 23.785], [1.338, 6.158, 17.971], [4.355, 3.123, 23.364], [9.046, 6.673, 18.216], [1.768, 1.372, 22.26], [8.993, 4.801, 16.546], [3.208, 1.37, 23.785], [1.012, 1.398, 16.208], [0.356, 10.123, 21.774], [5.648, 8.372, 23.73], [8.206, 8.653, 18.482], [8.125, 4.791, 18.493], [3.207, 4.875, 23.795], [4.356, 6.622, 23.364], [0.244, 6.682, 19.65], [5.607, 10.118, 21.771], [6.724, 10.007, 18.04], [3.595, 3.225, 16.953], [6.722, 4.88, 20.15], [0.363, 6.617, 21.781], [0.944, 4.32, 15.29], [0.398, 1.367, 23.733], [8.13, 10.119, 21.977], [5.072, 8.147, 15.338], [1.57, 3.731, 13.0], [8.014, 1.248, 14.532], [3.821, 10.819, 16.713], [4.999, 2.444, 12.663], [1.57, 8.287, 20.126], [5.537, 5.661, 10.689], [6.674, 10.125, 14.685], [7.221, 9.18, 12.101], [9.858, 8.688, 16.946], [10.643, 7.113, 14.869], [0.498, 9.982, 15.971], [5.824, 5.074, 15.614], [5.526, 9.926, 16.436], [9.689, 2.796, 14.38], [5.869, 0.85, 12.141], [8.16, 6.911, 14.086], [5.336, 6.679, 16.532], [4.096, 4.792, 12.614], [2.691, 4.873, 17.991], [1.422, 10.172, 17.915], [2.842, 4.66, 14.256], [4.672, 7.623, 18.076], [1.707, 9.095, 14.796], [6.637, 8.29, 13.748], [9.556, 4.951, 19.948]]}, "run_times": ["melt and quench of 2 cells with the learned potential PET-MAD, 64 runs (170 atoms): 2,002 to 7,638 s each on 4 vCPUs (AMD EPYC, Intel Xeon).", "r²SCAN relaxation, 128 runs (170 atoms): 120 to 1,322 s each on 16 vCPUs (AMD EPYC, Intel Xeon).", "HSE06 single point, 4 runs (170 atoms): 693 to 792 s each on 16 vCPUs (AMD EPYC)."]}